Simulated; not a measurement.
{"formula": "K2CuP4O12", "space_group": "Cc", "property": "surface energy and band edges", "of": {"face": "(1 0 -1)", "terminations": ["O, with O (out of PO2) at 0.16 Å, K at 0.48 Å, PO (out of KPO2) at 1.23 Å, PO (out of PO2) at 1.47 Å and O at 2.15 Å beneath it as cut", "O (out of PO2), with KO (out of KPO2) at 0.31 Å, PO at 1.20 Å, PO (out of PO2) at 1.41 Å and O at 1.68 Å beneath it as cut"]}, "method": {"name": "r²SCAN on a slab, with HSE06 for the band edges that are marked so", "program": "dft", "known_error": "We haven't tested such a face's values against measurement."}, "notes": ["The slab was started in the crystal's magnetic order, and no other was tried at the face.", "The moments are sizes, for each element's outermost atoms, however deep those lie. Each is within a sphere whose radius is about 0.4 of its atom's shortest bond, so a change in that bond at the face changes the value by that alone.", "The cut isn't flat, but goes round some atoms.", "The slab's two sides differ, so its energy and stress are their means, and any pair of numbers is in the order of the terminations.", "The slab's atoms weren't shaken in DFT, so any distortion that orders the orbitals at the face may have been missed. In our tests with a U on six faces whose ions have a choice of orbitals, shaking lowered two surface energies, by 12 and 23%.", "The slab is bare and stoichiometric. A learned potential (PET-OMat) chose its cut and starting positions, from which r²SCAN relaxed it, with its middle held. A reconstruction may have been missed.", "The remaining notes are on the crystal's structure and ground state.", "r²SCAN can choose the wrong magnetic order, or give one to a crystal that really has none."], "caution": "Some of these results are doubtful; see the notes after them.", "structure": {"cell": {"a": 10.908, "b": 12.197, "c": 7.946, "beta": 100.23}, "sites": [["K", "4a", 0, 0.1285, 0], ["K", "4a", 0.1964, 0.361, 0.8059], ["Cu", "4a", 0.3636, 0.159, 0.1501], ["P", "4a", 0.0268, 0.1583, 0.48], ["P", "4a", 0.1834, 0.3144, 0.3223], ["P", "4a", 0.2477, 0.0698, 0.7317], ["P", "4a", 0.4799, 0.074, 0.5944], ["O", "4a", -0.0023, 0.353, 0.9519], ["O", "4a", 0.0777, 0.2238, 0.3306], ["O", "4a", 0.0988, 0.4176, 0.2472], ["O", "4a", 0.1458, 0.0877, 0.5621], ["O", "4a", 0.2158, 0.1354, 0.8745], ["O", "4a", 0.2533, 0.2793, 0.1843], ["O", "4a", 0.2524, 0.3438, 0.4929], ["O", "4a", 0.2621, 0.0521, 0.2489], ["O", "4a", 0.3699, 0.1231, 0.6802], ["O", "4a", 0.4326, 0.419, 0.8911], ["O", "4a", 0.4622, 0.0466, 0.0643], ["O", "4a", 0.4957, 0.2645, 0.1131]], "relaxed_in": "r²SCAN", "starting_structure": "a calculated one from the Materials Project", "slab": {"atoms": 228, "thickness_A": 20.8, "surface_cell": {"a": 12.2, "b": 12.3, "gamma": 90.0}}}, "values": {"mean_surface_energy_J_per_m2": 0.43, "ionisation_energy_eV": null, "electron_affinity_eV": null, "mean_tensile_surface_stress_averaged_over_directions_N_per_m": 0.0, "outer_atoms_move_out_from_slab_middle_A": [{"O": 0.01}, {"O": 0.1}], "moment_within_spheres_of_topmost_atoms_μB": [{"Cu": 0.68}, {"Cu": 0.67}], "their_moment_within_spheres_in_the_crystal_μB": [{"Cu": 0.75}, {"Cu": 0.75}]}, "ground_state": {"method": "r²SCAN", "program": "dft", "energy_above_hull_meV_per_atom": 0, "magnetic_order": "ferromagnetic", "kind_of_order_is_decided_in_this_method": false}, "notes_on_the_results": {"notes": ["Once relaxed, the slab seems to have an electric field inside, which tilts its levels from one face to the other. So its levels are unreliable, and aren't given as values.", "Relaxing moves K atoms by up to 1.2 Å, so the values are of a face that has rearranged, and may no longer end as it was cut.", "The cut breaks 17.3 K–O (2.64 to 3.33 Å) and 4.0 Cu–O (1.95 to 2.49 Å) bonds per nm², besides 1.3 Cu–O (2.58 Å) contacts, for the two new faces together.", "The remaining notes are on the crystal's structure and ground state.", "The magnetic order is undecided, since the lowest states are too close to rank with confidence.", "Without a U, the gap in r²SCAN of a compound with moments on an open d shell can be several times too narrow."]}, "run_times": {"this_property": ["The learned potential PET-OMat, first guess at the structure, which DFT may not use (38 atoms): 16 s on 4 vCPUs (AMD EPYC).", "The learned potential PET-OMat, screening and relaxations of candidate slabs, 5 runs: from 8 s (at most 96 atoms) to 15 min (at most 200 atoms, 8 faces) on 16 vCPUs, summing to 29 min.", "r²SCAN single point, 14 runs (spin-polarised): from 18 s (38 atoms, 28 k-points) to 12 min (228 atoms, 9 k-points, cell with vacuum) on 16 vCPUs, summing to 55 min.", "r²SCAN single point (38 atoms, 24 k-points, spin-polarised): 1.8 min on 4 vCPUs (Intel Xeon Platinum 8488C).", "r²SCAN single point, 2 runs (spin-polarised): 4 s (38 atoms, 72 k-points) and 6 s (76 atoms, 12 k-points, cell with vacuum) on one H100 GPU.", "r²SCAN single point (228 atoms, 25 k-points, spin-polarised, cell with vacuum): 40 min on 32 vCPUs (Intel Xeon).", "r²SCAN relaxation in a fixed cell, 5 runs (spin-polarised, cell with vacuum): from 1.7 min (76 atoms, 4 k-points, 9 steps) to 9.7 min (152 atoms, 4 k-points, 9 steps) on 16 vCPUs, summing to 24 min.", "r²SCAN relaxation in a fixed cell (76 atoms, 6 k-points, spin-polarised, cell with vacuum, 9 steps): 10 s on one H100 GPU.", "r²SCAN single point with band energies, 4 runs (spin-polarised): from 14 s (38 atoms, 18 k-points, bands at 1 k-point) to 39 min (228 atoms, 9 k-points, bands at 12 k-points, cell with vacuum) on 16 vCPUs, summing to 53 min.", "HSE06 single point with band energies (38 atoms, 18 k-points, bands at 2 k-points, spin-polarised): 3.0 min on 16 vCPUs (Intel Xeon).", "HSE06 single point, 3 runs (spin-polarised, cell with vacuum): from 3.1 min (76 atoms, 4 k-points) to 60 min (152 atoms, 4 k-points) on 16 vCPUs, summing to 78 min.", "Together these used 86 vCPU-hours and 21 s of an H100.", "These runs were for 3 cuts of its faces together."]}}